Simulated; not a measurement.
{"material": "amorphous La₀.₆Al₀.₄O₁.₅ on GaN", "family": "amorphous insulators on GaN and silicon carbide", "design": {"channel": "GaN", "host": "La", "guest": "Al", "share": 0.4, "nitrogen": 0}, "what": "one periodic stack of amorphous La₀.₆Al₀.₄O₁.₅ and GaN(0001), with two interfaces", "formula": "Al17Ga120La25H18N120O72", "method": "Quenched from the melt with the learned potential PET-MAD, and partly relaxed in r²SCAN with the channel's inner planes held. The barriers use this stack's line-up, HSE06 edges for the channel, and dielectric-dependent PBE0 edges for the vibrating glass. The channel is two mirrored halves, whose backs are capped with hydrogen and face each other across a gap.", "check_against_measurements": {"summary": "Barriers for holes were compared with 18 photoemission values from three groups, mostly of simple oxides on GaN. A change of insulator within one group's values was 0.63 eV off, against 1.03 eV for predicting no change, but among the metal oxides alone it was hardly better than predicting no change. Barriers for electrons failed the same check (1.6 eV off, no better than no change), and oxynitrides, the interface's own dipole and the other properties are unchecked.", "properties": {"barrier for holes": {"bar": "missed, with an error in a change of 0.63 eV, where 0.5 was allowed and predicting no change gives 1.03", "least_change_taken_as_resolved": "0.65 eV"}}, "failed": {"barrier for electrons": "an error in a change of 1.63 eV, against a bar of 0.50 and 1.60 for predicting no change"}}, "known_limit": "Against 12 measured cases on GaN and SiC, ten of this method's conduction edges were within about 0.8 eV, as often high as low. MgO's was about 3 eV too low, and that of an oxide of Al and Ti 1.5 eV too high. So a change in the barrier for electrons between insulators was no better than predicting none.", "caveats": ["By our own rule, a cell is partly crystallised if its cations' strongest Bragg peak is over half a perfect crystal's. Glassy ones have 0.15 to 0.4 of it, and some lie between.", "The hybrid's gaps of these glasses can miss those of real films by about 2 eV either way. Silica's is 9.9 eV against a measured 8.9 (Afanas'ev and Stesmans, 2000), and MgO's barriers on GaN are 2.3 eV for holes and 0.1 for electrons, against a measured 1.2 and 2.8 (Supardan and colleagues, 2019)."], "against_photoemission": "This very pair wasn't compared. In the check's La₂O₃ on GaN, the barrier for holes is 0.97 eV below one group's measured value. This design may miss by another amount.", "quench_ps": 13.8, "partly_crystallised": false, "strongest_bragg_peak_of_the_cations": 0.201, "barriers_ev": {"electrons": 1.383, "holes": 1.43}, "r2scan_gap_at_one_k_point_ev": 2.392, "largest_force_left_ev_angstrom": 0.335, "structure_from_learned_potential": {"lattice_angstrom": [[9.567, 5.524, 0.0], [-9.567, 5.524, 0.0], [0.0, 0.0, 46.999]], "sites_fractional": [["Ga", 0.0037, 0.5094, 0.5997], ["Ga", 0.1716, 0.8411, 0.5982], ["Ga", 0.0002, 0.0032, 0.5955], ["Ga", 0.1615, 0.3369, 0.5886], ["Ga", 0.3295, 0.6565, 0.597], ["Ga", 0.3325, 0.1753, 0.5995], ["Ga", 0.5007, 0.4988, 0.5969], ["Ga", 0.6733, 0.8482, 0.5959], ["Ga", 0.4954, 0.995, 0.5998], ["Ga", 0.6597, 0.3259, 0.5958], ["Ga", 0.8351, 0.6713, 0.5975], ["Ga", 0.8427, 0.1773, 0.5952], ["N", 0.1697, 0.6735, 0.5843], ["N", 0.3345, 0.0084, 0.5845], ["N", 0.1651, 0.1695, 0.5831], ["N", 0.3361, 0.4972, 0.5812], ["N", 0.4963, 0.8288, 0.5844], ["N", 0.4982, 0.3341, 0.5827], ["N", 0.6677, 0.6726, 0.5849], ["N", 0.8388, 0.0072, 0.5813], ["N", 0.6661, 0.1606, 0.5839], ["N", 0.8308, 0.5008, 0.585], ["N", 0.0019, 0.8361, 0.5835], ["N", 0.0025, 0.3492, 0.581], ["Ga", 0.1666, 0.6674, 0.5424], ["Ga", 0.3338, 0.0012, 0.5428], ["Ga", 0.1673, 0.1653, 0.5409], ["Ga", 0.3357, 0.5016, 0.5402], ["Ga", 0.4992, 0.8332, 0.5423], ["Ga", 0.4992, 0.333, 0.5417], ["Ga", 0.6671, 0.6675, 0.5423], ["Ga", 0.834, 0.0006, 0.5407], ["Ga", 0.6656, 0.1648, 0.5421], ["Ga", 0.8333, 0.5, 0.5426], ["Ga", 0.0006, 0.8331, 0.5418], ["Ga", 0.9986, 0.3356, 0.5401], ["N", 0.0, 0.5, 0.5281], ["N", 0.1667, 0.8333, 0.5281], ["N", 0.0, 0.0, 0.5281], ["N", 0.1667, 0.3333, 0.5281], ["N", 0.3333, 0.6667, 0.5281], ["N", 0.3333, 0.1667, 0.5281], ["N", 0.5, 0.5, 0.5281], ["N", 0.6667, 0.8333, 0.5281], ["N", 0.5, 0.0, 0.5281], ["N", 0.6667, 0.3333, 0.5281], ["N", 0.8333, 0.6667, 0.5281], ["N", 0.8333, 0.1667, 0.5281], ["Ga", 0.0, 0.5, 0.4865], ["Ga", 0.1667, 0.8333, 0.4865], ["Ga", 0.0, 0.0, 0.4865], ["Ga", 0.1667, 0.3333, 0.4865], ["Ga", 0.3333, 0.6667, 0.4865], ["Ga", 0.3333, 0.1667, 0.4865], ["Ga", 0.5, 0.5, 0.4865], ["Ga", 0.6667, 0.8333, 0.4865], ["Ga", 0.5, 0.0, 0.4865], ["Ga", 0.6667, 0.3333, 0.4865], ["Ga", 0.8333, 0.6667, 0.4865], ["Ga", 0.8333, 0.1667, 0.4865], ["N", 0.1667, 0.6667, 0.4728], ["N", 0.3333, 1.0, 0.4728], ["N", 0.1667, 0.1667, 0.4728], ["N", 0.3333, 0.5, 0.4728], ["N", 0.5, 0.8333, 0.4728], ["N", 0.5, 0.3333, 0.4728], ["N", 0.6667, 0.6667, 0.4728], ["N", 0.8333, 1.0, 0.4728], ["N", 0.6667, 0.1667, 0.4728], ["N", 0.8333, 0.5, 0.4728], ["N", 0.0, 0.8333, 0.4728], ["N", 1.0, 0.3333, 0.4728], ["Ga", 0.1667, 0.6667, 0.4312], ["Ga", 0.3333, 1.0, 0.4312], ["Ga", 0.1667, 0.1667, 0.4312], ["Ga", 0.3333, 0.5, 0.4312], ["Ga", 0.5, 0.8333, 0.4312], ["Ga", 0.5, 0.3333, 0.4312], ["Ga", 0.6667, 0.6667, 0.4312], ["Ga", 0.8333, 1.0, 0.4312], ["Ga", 0.6667, 0.1667, 0.4312], ["Ga", 0.8333, 0.5, 0.4312], ["Ga", 0.0, 0.8333, 0.4312], ["Ga", 1.0, 0.3333, 0.4312], ["N", 0.0, 0.5, 0.4176], ["N", 0.1667, 0.8333, 0.4176], ["N", 0.0, 0.0, 0.4176], ["N", 0.1667, 0.3333, 0.4176], ["N", 0.3333, 0.6667, 0.4176], ["N", 0.3333, 0.1667, 0.4176], ["N", 0.5, 0.5, 0.4176], ["N", 0.6667, 0.8333, 0.4176], ["N", 0.5, 0.0, 0.4176], ["N", 0.6667, 0.3333, 0.4176], ["N", 0.8333, 0.6667, 0.4176], ["N", 0.8333, 0.1667, 0.4176], ["Ga", 0.0, 0.5, 0.3759], ["Ga", 0.1667, 0.8333, 0.3759], ["Ga", 0.0, 0.0, 0.3759], ["Ga", 0.1667, 0.3333, 0.3759], ["Ga", 0.3333, 0.6667, 0.3759], ["Ga", 0.3333, 0.1667, 0.3759], ["Ga", 0.5, 0.5, 0.3759], ["Ga", 0.6667, 0.8333, 0.3759], ["Ga", 0.5, 0.0, 0.3759], ["Ga", 0.6667, 0.3333, 0.3759], ["Ga", 0.8333, 0.6667, 0.3759], ["Ga", 0.8333, 0.1667, 0.3759], ["N", 0.1667, 0.6667, 0.3623], ["N", 0.3333, 1.0, 0.3623], ["N", 0.1667, 0.1667, 0.3623], ["N", 0.3333, 0.5, 0.3623], ["N", 0.5, 0.8333, 0.3623], ["N", 0.5, 0.3333, 0.3623], ["N", 0.6667, 0.6667, 0.3623], ["N", 0.8333, 1.0, 0.3623], ["N", 0.6667, 0.1667, 0.3623], ["N", 0.8333, 0.5, 0.3623], ["N", 0.0, 0.8333, 0.3623], ["N", 1.0, 0.3333, 0.3623], ["H", 0.3333, 1.0, 0.3406], ["H", 0.1667, 0.1667, 0.3406], ["H", 0.3333, 0.5, 0.3406], ["H", 0.5, 0.8333, 0.3406], ["H", 0.6667, 0.6667, 0.3406], ["H", 0.6667, 0.1667, 0.3406], ["H", 0.8333, 0.5, 0.3406], ["H", 0.0, 0.8333, 0.3406], ["H", 1.0, 0.3333, 0.3406], ["Ga", 0.997, 0.4911, 0.0], ["Ga", 0.1613, 0.8325, 0.9985], ["Ga", 0.9993, 0.9993, 0.0027], ["Ga", 0.1699, 0.3323, 0.0006], ["Ga", 0.3328, 0.6655, 0.9991], ["Ga", 0.3319, 0.1638, 0.003], ["Ga", 0.5026, 0.4967, 0.0008], ["Ga", 0.6681, 0.8286, 0.9977], ["Ga", 0.496, 0.9989, 0.002], ["Ga", 0.6657, 0.3289, 0.0009], ["Ga", 0.8333, 0.6619, 0.0006], ["Ga", 0.8316, 0.1622, 0.0013], ["N", 0.1642, 0.6644, 0.0123], ["N", 0.3273, 0.9946, 0.0144], ["N", 0.1675, 0.1662, 0.0152], ["N", 0.3361, 0.5004, 0.0131], ["N", 0.5012, 0.8321, 0.0124], ["N", 0.5, 0.33, 0.0146], ["N", 0.6676, 0.665, 0.0136], ["N", 0.8296, 0.9942, 0.014], ["N", 0.6653, 0.1647, 0.0145], ["N", 0.8322, 0.4945, 0.0137], ["N", 0.9962, 0.8296, 0.0141], ["N", 0.0015, 0.3284, 0.0141], ["Ga", 0.1666, 0.6667, 0.0545], ["Ga", 0.3319, 0.9985, 0.0558], ["Ga", 0.1667, 0.167, 0.0562], ["Ga", 0.3338, 0.5004, 0.0551], ["Ga", 0.5006, 0.8327, 0.0547], ["Ga", 0.5005, 0.3334, 0.0559], ["Ga", 0.6673, 0.6674, 0.0551], ["Ga", 0.832, 0.9986, 0.0554], ["Ga", 0.6668, 0.1669, 0.0558], ["Ga", 0.8334, 0.4994, 0.0554], ["Ga", 0.9999, 0.8325, 0.0555], ["Ga", 0.0004, 0.3328, 0.0555], ["N", 0.0, 0.5, 0.0689], ["N", 0.1667, 0.8333, 0.0689], ["N", 0.0, 0.0, 0.0689], ["N", 0.1667, 0.3333, 0.0689], ["N", 0.3333, 0.6667, 0.0689], ["N", 0.3333, 0.1667, 0.0689], ["N", 0.5, 0.5, 0.0689], ["N", 0.6667, 0.8333, 0.0689], ["N", 0.5, 0.0, 0.0689], ["N", 0.6667, 0.3333, 0.0689], ["N", 0.8333, 0.6667, 0.0689], ["N", 0.8333, 0.1667, 0.0689], ["Ga", 0.0, 0.5, 0.1105], ["Ga", 0.1667, 0.8333, 0.1105], ["Ga", 0.0, 0.0, 0.1105], ["Ga", 0.1667, 0.3333, 0.1105], ["Ga", 0.3333, 0.6667, 0.1105], ["Ga", 0.3333, 0.1667, 0.1105], ["Ga", 0.5, 0.5, 0.1105], ["Ga", 0.6667, 0.8333, 0.1105], ["Ga", 0.5, 0.0, 0.1105], ["Ga", 0.6667, 0.3333, 0.1105], ["Ga", 0.8333, 0.6667, 0.1105], ["Ga", 0.8333, 0.1667, 0.1105], ["N", 0.1667, 0.6667, 0.1241], ["N", 0.3333, 1.0, 0.1241], ["N", 0.1667, 0.1667, 0.1241], ["N", 0.3333, 0.5, 0.1241], ["N", 0.5, 0.8333, 0.1241], ["N", 0.5, 0.3333, 0.1241], ["N", 0.6667, 0.6667, 0.1241], ["N", 0.8333, 1.0, 0.1241], ["N", 0.6667, 0.1667, 0.1241], ["N", 0.8333, 0.5, 0.1241], ["N", 0.0, 0.8333, 0.1241], ["N", 1.0, 0.3333, 0.1241], ["Ga", 0.1667, 0.6667, 0.1658], ["Ga", 0.3333, 1.0, 0.1658], ["Ga", 0.1667, 0.1667, 0.1658], ["Ga", 0.3333, 0.5, 0.1658], ["Ga", 0.5, 0.8333, 0.1658], ["Ga", 0.5, 0.3333, 0.1658], ["Ga", 0.6667, 0.6667, 0.1658], ["Ga", 0.8333, 1.0, 0.1658], ["Ga", 0.6667, 0.1667, 0.1658], ["Ga", 0.8333, 0.5, 0.1658], ["Ga", 0.0, 0.8333, 0.1658], ["Ga", 1.0, 0.3333, 0.1658], ["N", 0.0, 0.5, 0.1794], ["N", 0.1667, 0.8333, 0.1794], ["N", 0.0, 0.0, 0.1794], ["N", 0.1667, 0.3333, 0.1794], ["N", 0.3333, 0.6667, 0.1794], ["N", 0.3333, 0.1667, 0.1794], ["N", 0.5, 0.5, 0.1794], ["N", 0.6667, 0.8333, 0.1794], ["N", 0.5, 0.0, 0.1794], ["N", 0.6667, 0.3333, 0.1794], ["N", 0.8333, 0.6667, 0.1794], ["N", 0.8333, 0.1667, 0.1794], ["Ga", 0.0, 0.5, 0.221], ["Ga", 0.1667, 0.8333, 0.221], ["Ga", 0.0, 0.0, 0.221], ["Ga", 0.1667, 0.3333, 0.221], ["Ga", 0.3333, 0.6667, 0.221], ["Ga", 0.3333, 0.1667, 0.221], ["Ga", 0.5, 0.5, 0.221], ["Ga", 0.6667, 0.8333, 0.221], ["Ga", 0.5, 0.0, 0.221], ["Ga", 0.6667, 0.3333, 0.221], ["Ga", 0.8333, 0.6667, 0.221], ["Ga", 0.8333, 0.1667, 0.221], ["N", 0.1667, 0.6667, 0.2347], ["N", 0.3333, 1.0, 0.2347], ["N", 0.1667, 0.1667, 0.2347], ["N", 0.3333, 0.5, 0.2347], ["N", 0.5, 0.8333, 0.2347], ["N", 0.5, 0.3333, 0.2347], ["N", 0.6667, 0.6667, 0.2347], ["N", 0.8333, 1.0, 0.2347], ["N", 0.6667, 0.1667, 0.2347], ["N", 0.8333, 0.5, 0.2347], ["N", 0.0, 0.8333, 0.2347], ["N", 1.0, 0.3333, 0.2347], ["H", 0.3333, 1.0, 0.2564], ["H", 0.1667, 0.1667, 0.2564], ["H", 0.3333, 0.5, 0.2564], ["H", 0.5, 0.8333, 0.2564], ["H", 0.6667, 0.6667, 0.2564], ["H", 0.6667, 0.1667, 0.2564], ["H", 0.8333, 0.5, 0.2564], ["H", 0.0, 0.8333, 0.2564], ["H", 1.0, 0.3333, 0.2564], ["O", 0.0872, 0.4644, 0.8989], ["La", 0.6392, 0.9917, 0.9349], ["La", 0.3139, 0.9188, 0.8891], ["O", 0.4543, 0.9616, 0.6375], ["La", 0.8453, 0.6185, 0.8634], ["O", 0.8287, 0.6379, 0.961], ["O", 0.5325, 0.496, 0.9618], ["Al", 0.3999, 0.6642, 0.7726], ["O", 0.0007, 0.5259, 0.6386], ["O", 0.9931, 0.9916, 0.6363], ["O", 0.8791, 0.1048, 0.8437], ["O", 0.8318, 0.3078, 0.8105], ["Al", 0.9919, 0.1823, 0.7464], ["O", 0.9918, 0.4626, 0.9612], ["La", 0.4677, 0.612, 0.9306], ["O", 0.4038, 0.8081, 0.7888], ["O", 0.4773, 0.1449, 0.9117], ["Al", 0.6187, 0.6689, 0.8145], ["La", 0.8618, 0.3006, 0.861], ["O", 0.986, 0.5414, 0.8471], ["O", 0.1311, 0.0548, 0.8185], ["O", 0.1862, 0.3163, 0.9613], ["La", 0.2887, 0.5697, 0.8631], ["La", 0.483, 0.3275, 0.8807], ["O", 0.3334, 0.1684, 0.962], ["O", 0.7477, 0.8428, 0.8043], ["La", 0.2197, 0.6814, 0.6647], ["Al", 0.8849, 0.7007, 0.7081], ["O", 0.1527, 0.8452, 0.638], ["O", 0.2283, 0.5306, 0.7651], ["O", 0.4053, 0.2839, 0.8253], ["Al", 0.1801, 0.1617, 0.9492], ["O", 0.4903, 0.4991, 0.6361], ["O", 0.4617, 0.9352, 0.7154], ["O", 0.1716, 0.494, 0.6961], ["O", 0.6788, 0.8304, 0.706], ["La", 0.7621, 0.0741, 0.7962], ["O", 0.4126, 0.3058, 0.7559], ["O", 0.2653, 0.1211, 0.7042], ["O", 0.2733, 0.5665, 0.6322], ["O", 0.416, 0.4165, 0.7012], ["Al", 0.6791, 0.4941, 0.9463], ["O", 0.1763, 0.4211, 0.8263], ["O", 0.7063, 0.577, 0.8226], ["O", 0.0774, 0.7771, 0.9009], ["O", 0.3307, 0.6618, 0.9596], ["O", 0.0106, 0.8498, 0.6888], ["Al", 0.8215, 0.9892, 0.7128], ["Al", 0.2997, 0.1004, 0.8285], ["O", 0.8485, 0.6957, 0.6379], ["Al", 0.3194, 0.2745, 0.724], ["O", 0.3109, 0.7947, 0.8491], ["Al", 0.8913, 0.6049, 0.7549], ["La", 0.9471, 0.841, 0.9311], ["La", 0.2797, 0.385, 0.6603], ["O", 0.1196, 0.1277, 0.9141], ["O", 0.488, 0.028, 0.9633], ["La", 0.6268, 0.7008, 0.6605], ["La", 0.9937, 0.2809, 0.9315], ["O", 0.9824, 0.3458, 0.7458], ["Al", 0.153, 0.4479, 0.7314], ["Al", 0.1079, 0.9825, 0.7162], ["O", 0.8067, 0.1224, 0.9001], ["La", 0.582, 0.5539, 0.7368], ["O", 0.6673, 0.8184, 0.9577], ["Al", 0.5059, 0.8055, 0.7099], ["Al", 0.0051, 0.8481, 0.6493], ["O", 0.4856, 0.5798, 0.788], ["La", 0.3825, 0.9847, 0.7562], ["La", 0.4475, 0.123, 0.6648], ["O", 0.6398, 0.325, 0.9598], ["O", 0.1501, 0.9283, 0.7476], ["La", 0.0449, 0.509, 0.8012], ["O", 0.7144, 0.9042, 0.6342], ["O", 0.9254, 0.2053, 0.6299], ["O", 0.3654, 0.0154, 0.8088], ["O", 0.943, 0.5864, 0.7198], ["O", 0.9809, 0.0199, 0.7297], ["O", 0.686, 0.3608, 0.8583], ["La", 0.6769, 0.8968, 0.8641], ["O", 0.4717, 0.696, 0.7393], ["O", 0.8839, 0.0857, 0.6828], ["La", 0.9772, 0.9012, 0.7825], ["O", 0.8703, 0.859, 0.8797], ["O", 0.645, 0.2741, 0.6924], ["O", 0.4781, 0.8115, 0.9013], ["O", 0.6049, 0.1503, 0.7709], ["La", 0.7925, 0.4542, 0.6616], ["La", 0.0479, 0.0755, 0.8661], ["O", 0.68, 0.5232, 0.9096], ["O", 0.1352, 0.8279, 0.9597], ["O", 0.3158, 0.2014, 0.6378], ["O", 0.4352, 0.7083, 0.679], ["O", 0.0257, 0.0221, 0.964], ["O", 0.839, 0.7275, 0.7432], ["O", 0.8, 0.082, 0.7412], ["O", 0.8164, 0.1503, 0.9629], ["O", 0.5286, 0.6805, 0.8445], ["O", 0.7252, 0.5994, 0.692], ["Al", 0.8725, 0.0502, 0.6473], ["O", 0.1743, 0.293, 0.735], ["La", 0.7472, 0.2706, 0.7323], ["La", 0.2533, 0.3211, 0.793], ["La", 0.6288, 0.3375, 0.8045], ["O", 0.3775, 0.4585, 0.8924], ["O", 0.6298, 0.296, 0.6341], ["O", 0.0082, 0.1455, 0.7819], ["La", 0.1349, 0.6467, 0.9357], ["Al", 0.417, 0.8966, 0.8212], ["O", 0.9955, 0.678, 0.7843], ["Al", 0.4833, 0.1702, 0.9481], ["O", 0.2872, 0.0825, 0.8656], ["O", 0.7321, 0.4528, 0.7609], ["O", 0.5894, 0.9993, 0.8332]]}, "structure_after_r2scan": {"lattice_angstrom": [[9.567, 5.524, 0.0], [-9.567, 5.524, 0.0], [0.0, 0.0, 46.999]], "sites_fractional": [["Ga", 0.0055, 0.511, 0.6004], ["Ga", 0.1734, 0.8433, 0.5983], ["Ga", 0.9999, 0.0042, 0.5954], ["Ga", 0.1664, 0.3406, 0.5896], ["Ga", 0.33, 0.6588, 0.5971], ["Ga", 0.3338, 0.1789, 0.5993], ["Ga", 0.5059, 0.5045, 0.5971], ["Ga", 0.6706, 0.8441, 0.5939], ["Ga", 0.496, 0.9958, 0.5998], ["Ga", 0.6601, 0.3283, 0.5959], ["Ga", 0.8368, 0.6729, 0.5977], ["Ga", 0.8388, 0.1768, 0.596], ["N", 0.1696, 0.6746, 0.5842], ["N", 0.3355, 0.0108, 0.5844], ["N", 0.1654, 0.1711, 0.5831], ["N", 0.3392, 0.5004, 0.5814], ["N", 0.4949, 0.8298, 0.5837], ["N", 0.4997, 0.3378, 0.5826], ["N", 0.6715, 0.6737, 0.5835], ["N", 0.8394, 0.0097, 0.5812], ["N", 0.6648, 0.1625, 0.5837], ["N", 0.8327, 0.502, 0.5851], ["N", 0.0035, 0.8382, 0.5835], ["N", 0.0033, 0.3475, 0.5825], ["Ga", 0.1665, 0.6678, 0.5426], ["Ga", 0.3339, 0.0016, 0.5429], ["Ga", 0.1672, 0.1658, 0.5412], ["Ga", 0.3361, 0.5018, 0.5405], ["Ga", 0.4984, 0.8333, 0.5421], ["Ga", 0.4994, 0.3335, 0.5418], ["Ga", 0.6676, 0.6671, 0.5419], ["Ga", 0.8346, 0.0015, 0.5408], ["Ga", 0.6653, 0.165, 0.5422], ["Ga", 0.8335, 0.5003, 0.5429], ["Ga", 0.0007, 0.8333, 0.542], ["Ga", 0.9986, 0.3355, 0.541], ["N", 0.0, 0.5, 0.5281], ["N", 0.1667, 0.8333, 0.5281], ["N", 0.0, 0.0, 0.5281], ["N", 0.1667, 0.3333, 0.5281], ["N", 0.3333, 0.6667, 0.5281], ["N", 0.3333, 0.1667, 0.5281], ["N", 0.5, 0.5, 0.5281], ["N", 0.6667, 0.8333, 0.5281], ["N", 0.5, 0.0, 0.5281], ["N", 0.6667, 0.3333, 0.5281], ["N", 0.8333, 0.6667, 0.5281], ["N", 0.8333, 0.1667, 0.5281], ["Ga", 0.0, 0.5, 0.4865], ["Ga", 0.1667, 0.8333, 0.4865], ["Ga", 0.0, 0.0, 0.4865], ["Ga", 0.1667, 0.3333, 0.4865], ["Ga", 0.3333, 0.6667, 0.4865], ["Ga", 0.3333, 0.1667, 0.4865], ["Ga", 0.5, 0.5, 0.4865], ["Ga", 0.6667, 0.8333, 0.4865], ["Ga", 0.5, 0.0, 0.4865], ["Ga", 0.6667, 0.3333, 0.4865], ["Ga", 0.8333, 0.6667, 0.4865], ["Ga", 0.8333, 0.1667, 0.4865], ["N", 0.1667, 0.6667, 0.4728], ["N", 0.3333, 1.0, 0.4728], ["N", 0.1667, 0.1667, 0.4728], ["N", 0.3333, 0.5, 0.4728], ["N", 0.5, 0.8333, 0.4728], ["N", 0.5, 0.3333, 0.4728], ["N", 0.6667, 0.6667, 0.4728], ["N", 0.8333, 1.0, 0.4728], ["N", 0.6667, 0.1667, 0.4728], ["N", 0.8333, 0.5, 0.4728], ["N", 0.0, 0.8333, 0.4728], ["N", 1.0, 0.3333, 0.4728], ["Ga", 0.1667, 0.6667, 0.4312], ["Ga", 0.3333, 1.0, 0.4312], ["Ga", 0.1667, 0.1667, 0.4312], ["Ga", 0.3333, 0.5, 0.4312], ["Ga", 0.5, 0.8333, 0.4312], ["Ga", 0.5, 0.3333, 0.4312], ["Ga", 0.6667, 0.6667, 0.4312], ["Ga", 0.8333, 1.0, 0.4312], ["Ga", 0.6667, 0.1667, 0.4312], ["Ga", 0.8333, 0.5, 0.4312], ["Ga", 0.0, 0.8333, 0.4312], ["Ga", 1.0, 0.3333, 0.4312], ["N", 0.0, 0.5, 0.4176], ["N", 0.1667, 0.8333, 0.4176], ["N", 0.0, 0.0, 0.4176], ["N", 0.1667, 0.3333, 0.4176], ["N", 0.3333, 0.6667, 0.4176], ["N", 0.3333, 0.1667, 0.4176], ["N", 0.5, 0.5, 0.4176], ["N", 0.6667, 0.8333, 0.4176], ["N", 0.5, 0.0, 0.4176], ["N", 0.6667, 0.3333, 0.4176], ["N", 0.8333, 0.6667, 0.4176], ["N", 0.8333, 0.1667, 0.4176], ["Ga", 0.0, 0.5, 0.3759], ["Ga", 0.1667, 0.8333, 0.3759], ["Ga", 0.0, 0.0, 0.3759], ["Ga", 0.1667, 0.3333, 0.3759], ["Ga", 0.3333, 0.6667, 0.3759], ["Ga", 0.3333, 0.1667, 0.3759], ["Ga", 0.5, 0.5, 0.3759], ["Ga", 0.6667, 0.8333, 0.3759], ["Ga", 0.5, 0.0, 0.3759], ["Ga", 0.6667, 0.3333, 0.3759], ["Ga", 0.8333, 0.6667, 0.3759], ["Ga", 0.8333, 0.1667, 0.3759], ["N", 0.1667, 0.6667, 0.3623], ["N", 0.3333, 1.0, 0.3623], ["N", 0.1667, 0.1667, 0.3623], ["N", 0.3333, 0.5, 0.3623], ["N", 0.5, 0.8333, 0.3623], ["N", 0.5, 0.3333, 0.3623], ["N", 0.6667, 0.6667, 0.3623], ["N", 0.8333, 1.0, 0.3623], ["N", 0.6667, 0.1667, 0.3623], ["N", 0.8333, 0.5, 0.3623], ["N", 0.0, 0.8333, 0.3623], ["N", 1.0, 0.3333, 0.3623], ["H", 0.3333, 1.0, 0.3406], ["H", 0.1667, 0.1667, 0.3406], ["H", 0.3333, 0.5, 0.3406], ["H", 0.5, 0.8333, 0.3406], ["H", 0.6667, 0.6667, 0.3406], ["H", 0.6667, 0.1667, 0.3406], ["H", 0.8333, 0.5, 0.3406], ["H", 0.0, 0.8333, 0.3406], ["H", 1.0, 0.3333, 0.3406], ["Ga", 0.9945, 0.4879, 0.0003], ["Ga", 0.1618, 0.8351, 0.9987], ["Ga", 0.9991, 1.0, 0.002], ["Ga", 0.171, 0.3326, 0.0002], ["Ga", 0.3323, 0.6686, 0.9999], ["Ga", 0.3328, 0.1639, 0.0023], ["Ga", 0.5037, 0.4971, 0.9999], ["Ga", 0.6685, 0.8273, 0.9977], ["Ga", 0.4975, 0.9985, 0.0023], ["Ga", 0.6652, 0.3278, 0.0002], ["Ga", 0.8331, 0.6609, 1.0], ["Ga", 0.832, 0.1614, 0.0005], ["N", 0.1611, 0.6641, 0.0126], ["N", 0.329, 0.996, 0.0145], ["N", 0.1687, 0.1664, 0.0148], ["N", 0.337, 0.5013, 0.0127], ["N", 0.5027, 0.8326, 0.013], ["N", 0.5001, 0.33, 0.0142], ["N", 0.6679, 0.6635, 0.0135], ["N", 0.83, 0.9941, 0.014], ["N", 0.6672, 0.1655, 0.0144], ["N", 0.8308, 0.4936, 0.0136], ["N", 0.995, 0.8299, 0.0139], ["N", 0.0022, 0.3268, 0.0141], ["Ga", 0.1657, 0.6667, 0.0545], ["Ga", 0.3321, 0.9989, 0.0557], ["Ga", 0.1669, 0.167, 0.0559], ["Ga", 0.3341, 0.5003, 0.0548], ["Ga", 0.5012, 0.8331, 0.0548], ["Ga", 0.5004, 0.3334, 0.0555], ["Ga", 0.6673, 0.6671, 0.0549], ["Ga", 0.8321, 0.9987, 0.0551], ["Ga", 0.6672, 0.1672, 0.0555], ["Ga", 0.833, 0.4993, 0.0552], ["Ga", 0.9993, 0.8325, 0.0552], ["Ga", 0.0004, 0.3323, 0.0553], ["N", 0.0, 0.5, 0.0689], ["N", 0.1667, 0.8333, 0.0689], ["N", 0.0, 0.0, 0.0689], ["N", 0.1667, 0.3333, 0.0689], ["N", 0.3333, 0.6667, 0.0689], ["N", 0.3333, 0.1667, 0.0689], ["N", 0.5, 0.5, 0.0689], ["N", 0.6667, 0.8333, 0.0689], ["N", 0.5, 0.0, 0.0689], ["N", 0.6667, 0.3333, 0.0689], ["N", 0.8333, 0.6667, 0.0689], ["N", 0.8333, 0.1667, 0.0689], ["Ga", 0.0, 0.5, 0.1105], ["Ga", 0.1667, 0.8333, 0.1105], ["Ga", 0.0, 0.0, 0.1105], ["Ga", 0.1667, 0.3333, 0.1105], ["Ga", 0.3333, 0.6667, 0.1105], ["Ga", 0.3333, 0.1667, 0.1105], ["Ga", 0.5, 0.5, 0.1105], ["Ga", 0.6667, 0.8333, 0.1105], ["Ga", 0.5, 0.0, 0.1105], ["Ga", 0.6667, 0.3333, 0.1105], ["Ga", 0.8333, 0.6667, 0.1105], ["Ga", 0.8333, 0.1667, 0.1105], ["N", 0.1667, 0.6667, 0.1241], ["N", 0.3333, 1.0, 0.1241], ["N", 0.1667, 0.1667, 0.1241], ["N", 0.3333, 0.5, 0.1241], ["N", 0.5, 0.8333, 0.1241], ["N", 0.5, 0.3333, 0.1241], ["N", 0.6667, 0.6667, 0.1241], ["N", 0.8333, 1.0, 0.1241], ["N", 0.6667, 0.1667, 0.1241], ["N", 0.8333, 0.5, 0.1241], ["N", 0.0, 0.8333, 0.1241], ["N", 1.0, 0.3333, 0.1241], ["Ga", 0.1667, 0.6667, 0.1658], ["Ga", 0.3333, 1.0, 0.1658], ["Ga", 0.1667, 0.1667, 0.1658], ["Ga", 0.3333, 0.5, 0.1658], ["Ga", 0.5, 0.8333, 0.1658], ["Ga", 0.5, 0.3333, 0.1658], ["Ga", 0.6667, 0.6667, 0.1658], ["Ga", 0.8333, 1.0, 0.1658], ["Ga", 0.6667, 0.1667, 0.1658], ["Ga", 0.8333, 0.5, 0.1658], ["Ga", 0.0, 0.8333, 0.1658], ["Ga", 1.0, 0.3333, 0.1658], ["N", 0.0, 0.5, 0.1794], ["N", 0.1667, 0.8333, 0.1794], ["N", 0.0, 0.0, 0.1794], ["N", 0.1667, 0.3333, 0.1794], ["N", 0.3333, 0.6667, 0.1794], ["N", 0.3333, 0.1667, 0.1794], ["N", 0.5, 0.5, 0.1794], ["N", 0.6667, 0.8333, 0.1794], ["N", 0.5, 0.0, 0.1794], ["N", 0.6667, 0.3333, 0.1794], ["N", 0.8333, 0.6667, 0.1794], ["N", 0.8333, 0.1667, 0.1794], ["Ga", 0.0, 0.5, 0.221], ["Ga", 0.1667, 0.8333, 0.221], ["Ga", 0.0, 0.0, 0.221], ["Ga", 0.1667, 0.3333, 0.221], ["Ga", 0.3333, 0.6667, 0.221], ["Ga", 0.3333, 0.1667, 0.221], ["Ga", 0.5, 0.5, 0.221], ["Ga", 0.6667, 0.8333, 0.221], ["Ga", 0.5, 0.0, 0.221], ["Ga", 0.6667, 0.3333, 0.221], ["Ga", 0.8333, 0.6667, 0.221], ["Ga", 0.8333, 0.1667, 0.221], ["N", 0.1667, 0.6667, 0.2347], ["N", 0.3333, 1.0, 0.2347], ["N", 0.1667, 0.1667, 0.2347], ["N", 0.3333, 0.5, 0.2347], ["N", 0.5, 0.8333, 0.2347], ["N", 0.5, 0.3333, 0.2347], ["N", 0.6667, 0.6667, 0.2347], ["N", 0.8333, 1.0, 0.2347], ["N", 0.6667, 0.1667, 0.2347], ["N", 0.8333, 0.5, 0.2347], ["N", 0.0, 0.8333, 0.2347], ["N", 1.0, 0.3333, 0.2347], ["H", 0.3333, 1.0, 0.2564], ["H", 0.1667, 0.1667, 0.2564], ["H", 0.3333, 0.5, 0.2564], ["H", 0.5, 0.8333, 0.2564], ["H", 0.6667, 0.6667, 0.2564], ["H", 0.6667, 0.1667, 0.2564], ["H", 0.8333, 0.5, 0.2564], ["H", 0.0, 0.8333, 0.2564], ["H", 1.0, 0.3333, 0.2564], ["O", 0.164, 0.5011, 0.9086], ["La", 0.637, 0.9788, 0.9351], ["La", 0.3042, 0.8924, 0.8883], ["O", 0.4529, 0.9625, 0.6373], ["La", 0.8272, 0.5909, 0.8655], ["O", 0.8275, 0.633, 0.9603], ["O", 0.5309, 0.496, 0.9607], ["Al", 0.3852, 0.6376, 0.7742], ["O", 0.0039, 0.5322, 0.6393], ["O", 0.9871, 0.993, 0.6362], ["O", 0.8576, 0.0744, 0.8425], ["O", 0.8116, 0.2851, 0.8084], ["Al", 0.9911, 0.175, 0.7452], ["O", 0.9806, 0.451, 0.9618], ["La", 0.4195, 0.5809, 0.9315], ["O", 0.4166, 0.7978, 0.7882], ["O", 0.4731, 0.1246, 0.9115], ["Al", 0.621, 0.6561, 0.8131], ["La", 0.7967, 0.2441, 0.8586], ["O", 0.9579, 0.4878, 0.8543], ["O", 0.1191, 0.0396, 0.8195], ["O", 0.192, 0.3202, 0.9606], ["La", 0.2876, 0.5498, 0.8637], ["La", 0.4628, 0.2977, 0.8802], ["O", 0.3342, 0.1664, 0.9611], ["O", 0.7411, 0.8281, 0.8011], ["La", 0.2222, 0.6834, 0.6662], ["Al", 0.9001, 0.6994, 0.7084], ["O", 0.1566, 0.8511, 0.638], ["O", 0.2081, 0.5038, 0.7723], ["O", 0.3913, 0.258, 0.8248], ["Al", 0.1813, 0.1619, 0.9484], ["O", 0.5119, 0.5236, 0.636], ["O", 0.4018, 0.8664, 0.714], ["O", 0.1812, 0.4907, 0.6971], ["O", 0.6487, 0.7946, 0.717], ["La", 0.7449, 0.0484, 0.7944], ["O", 0.4231, 0.2987, 0.758], ["O", 0.2703, 0.1187, 0.7048], ["O", 0.2687, 0.5676, 0.6318], ["O", 0.4348, 0.4093, 0.703], ["Al", 0.6754, 0.4894, 0.9454], ["O", 0.1631, 0.3861, 0.8301], ["O", 0.7185, 0.5735, 0.8204], ["O", 0.0659, 0.764, 0.9012], ["O", 0.3259, 0.6771, 0.9611], ["O", 0.0171, 0.8511, 0.6886], ["Al", 0.7971, 0.96, 0.7161], ["Al", 0.2864, 0.075, 0.8282], ["O", 0.8541, 0.6995, 0.6378], ["Al", 0.3314, 0.2701, 0.7259], ["O", 0.2987, 0.7664, 0.8475], ["Al", 0.9094, 0.5995, 0.7544], ["La", 0.9416, 0.8408, 0.9308], ["La", 0.3077, 0.4132, 0.663], ["O", 0.1226, 0.133, 0.9131], ["O", 0.4925, 0.0253, 0.9638], ["La", 0.652, 0.7174, 0.6633], ["La", 0.9949, 0.2822, 0.9307], ["O", 0.9883, 0.3366, 0.7415], ["Al", 0.1713, 0.4493, 0.7335], ["Al", 0.108, 0.9854, 0.716], ["O", 0.8082, 0.1197, 0.9005], ["La", 0.5922, 0.5512, 0.7381], ["O", 0.6704, 0.8154, 0.9582], ["Al", 0.4703, 0.7549, 0.7116], ["Al", 0.0086, 0.8533, 0.6494], ["O", 0.488, 0.5674, 0.7871], ["La", 0.3672, 0.9589, 0.7552], ["La", 0.4453, 0.1264, 0.664], ["O", 0.635, 0.3205, 0.9596], ["O", 0.1463, 0.9332, 0.7481], ["La", 0.0297, 0.4855, 0.8067], ["O", 0.7021, 0.8918, 0.6314], ["O", 0.8886, 0.1951, 0.6332], ["O", 0.3411, 0.9824, 0.8077], ["O", 0.9648, 0.5905, 0.719], ["O", 0.9755, 0.0198, 0.7267], ["O", 0.6555, 0.3413, 0.8549], ["La", 0.663, 0.8697, 0.8647], ["O", 0.4034, 0.6237, 0.7376], ["O", 0.8196, 0.0051, 0.6814], ["La", 0.9724, 0.8855, 0.7838], ["O", 0.8624, 0.8502, 0.8813], ["O", 0.6463, 0.2599, 0.6922], ["O", 0.4788, 0.7975, 0.9011], ["O", 0.5881, 0.1315, 0.7683], ["La", 0.7947, 0.4484, 0.6626], ["La", 0.0359, 0.0677, 0.8653], ["O", 0.6851, 0.5019, 0.9084], ["O", 0.137, 0.841, 0.9603], ["O", 0.3211, 0.2128, 0.6372], ["O", 0.4376, 0.6815, 0.6776], ["O", 0.0252, 0.0268, 0.9634], ["O", 0.854, 0.723, 0.7435], ["O", 0.7929, 0.0733, 0.7416], ["O", 0.8206, 0.1462, 0.9621], ["O", 0.5299, 0.6616, 0.8435], ["O", 0.7399, 0.599, 0.6927], ["Al", 0.852, 0.0362, 0.6463], ["O", 0.1857, 0.2884, 0.7372], ["La", 0.7491, 0.2652, 0.7329], ["La", 0.2382, 0.2975, 0.7937], ["La", 0.6116, 0.3263, 0.801], ["O", 0.3839, 0.4447, 0.8917], ["O", 0.6289, 0.3007, 0.6341], ["O", 0.9973, 0.1287, 0.7807], ["La", 0.1203, 0.6469, 0.9387], ["Al", 0.4077, 0.8773, 0.8206], ["O", 0.0108, 0.6652, 0.7845], ["Al", 0.4822, 0.1615, 0.9476], ["O", 0.2766, 0.0546, 0.8652], ["O", 0.7449, 0.4505, 0.7597], ["O", 0.5754, 0.9889, 0.8351]]}, "definitions": "The barrier for holes is the channel's valence edge less the insulator's, and that for electrons is the insulator's conduction edge less the channel's. By our own rule, the glass's valence edge passes over one filled level for every 20 anions, which in oxides usually puts it 0.2 to 0.7 eV under the highest, and with nitrogen can put it further. Its conduction edge passes over up to as many empty levels that are spread over fewer than ten atoms.", "run_times": ["r²SCAN and HSE06 on the channel's crystal (4 atoms): 11 s on 16 vCPUs (Intel Xeon).", "melt, quench and vibrations of the glass with PET-MAD, 6 runs (100 atoms): 806 to 864 s each on 4 vCPUs (Intel Xeon).", "r²SCAN relaxation of the glass in the DFT code, 6 runs (100 atoms): 93 to 363 s each on 16 vCPUs (AMD EPYC, Intel Xeon).", "levels of the glass in the DFT code, once with HSE06 and twice with dielectric-dependent PBE0, 6 runs (100 atoms): 216 to 385 s each on 16 vCPUs (AMD EPYC).", "melt and quench of the insulator on the channel with PET-MAD, 10 runs (282 atoms): 1,189 to 6,987 s each on 16 vCPUs (AMD EPYC).", "r²SCAN relaxation of the stack in the DFT code, 10 runs (372 atoms): 440 to 746 s each on 16 vCPUs (AMD EPYC, Intel Xeon)."]}